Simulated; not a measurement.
{"formula": "Zr2Ni9Ge", "space_group": "P4/mmm", "property": "optical response and colour of a metal", "method": {"name": "r²SCAN", "program": "dft", "known_error": "In our tests on 21 metals, its reflectance near 633 nm missed the measured one by 4 percentage points in the median, but by 19 to 28 in copper, TiN and AuAl₂, and in an earlier test by 38 in VN."}, "notes": ["The spectrum is that of independent particles, without local fields or spin–orbit coupling. The free electrons' damping isn't calculated, but taken as 0.1 eV. The transitions between bands are smeared by 0.1 eV, and their lifetimes, which would smooth peaks and dips, are left out.", "A reflectance is a flat surface's at normal incidence, and the colour is that of its mirror reflection in daylight. They and ε are means over polarisations. The film is free-standing and has that mean ε, and the sunlight is AM1.5G. The sphere is far smaller than the wavelength, and a value for a range is a mean over photon energy.", "The lowest plasmon is taken as the first energy at which ε₁ rises through zero with an ε₂ under 2, or under 5 if that zero is sharp. The strongest peak of energy loss can lie far higher. Over 8 eV ε₁ often grazes zero, so the plasmon can be many eV wide, and another zero could have counted. Its energy hasn't been tested against measurement."], "structure": {"cell": {"a": 3.68, "c": 10.82}, "sites": [["Zr", "2g", 0, 0, 0.327], ["Ni", "1c", 0.5, 0.5, 0], ["Ni", "2e", 0, 0.5, 0.5], ["Ni", "2h", 0.5, 0.5, 0.3256], ["Ni", "4i", 0, 0.5, 0.1533], ["Ge", "1a", 0, 0, 0]], "relaxed_in": "r²SCAN", "starting_structure": "a calculated one from the Alexandria database"}, "values": {"unscreened_plasma_energy_of_free_electrons_eV": 2.09, "least_unscreened_plasma_energy_over_polarisations_eV": 1.59, "polarisation_of_plasmon_and_onset": "across c", "lowest_plasmon_eV": 16.01, "interband_onset_eV": null, "reflectance_percent": {"450 nm": 55, "550 nm": 57, "633 nm": 66, "650 nm": 66}, "permittivity_at_633_nm": {"ε1": -7.1, "ε2": 36}, "interband_ε2": {"0.5 eV": 15, "0.75 eV": 39, "1 eV": 46, "1.25 eV": 47, "1.5 eV": 50, "2 eV": 33, "3 eV": 20, "5 eV": 7.4}, "plasmonic_quality_−ε1/ε2_at_633_nm": 0.2, "colour_CIELAB": {"L*": 82, "a*": 4, "b*": 3, "C*": 6}, "sunlight_absorbed_by_an_opaque_piece_percent": 39, "daylight_through_a_10_nm_film_percent": 17, "width_of_hyperbolic_range_eV": 0.0, "absorption_of_a_small_sphere_in_water_um2_per_um3": {"400 to 700 nm": 11, "700 to 1350 nm": 2.4}, "mean_interband_ε2_from_800_to_2500_nm": 42}, "ground_state": {"method": "r²SCAN", "program": "dft", "energy_above_hull_meV_per_atom": 32, "magnetic_order": "none"}, "notes_on_the_results": {"notes": ["The free electrons' plasma energy is 2.09 eV (2.3 across c and 1.6 along c). The plasmon is given for light polarised across c, where the crystal conducts best. That polarisation's ε₁ first rises through zero at 0.29 eV, but with an ε₂ of 24 that is too damped to count as a plasmon. The lowest zero that is sharp, or has little loss, is the plasmon at 16.01 eV.", "Up to 8 eV, the mean ε₂ of the transitions between bands has a local peak of 51 at 1.4 eV. For light polarised across c, the ε₂ of the transitions between bands is already over 1 at 0.3 eV, the lowest energy that is looked at, so no onset is given. A clear window, in which it stays under 1 just above the plasmon, is looked for only where the plasmon lies under 5 eV.", "At 633 nm, depending on the polarisation, it reflects 64% across c and 71% along c, a contrast of 7 points.", "The absorption of a small sphere of it in water has no strong, clear peak between 0.5 and 5 eV, but rises to 72 μm² per μm³ by 5 eV. The sphere's plasmon needs ε₁ near −3.5 and a small ε₂.", "From 2.26 eV to 2.46 eV, ε₁ is negative for one polarisation and positive for another, and that is the widest of several such stretches. But to count as hyperbolic it has to be larger in size than ε₂ in both, and no such range is 0.05 eV wide. Within that stretch it comes nearest at 2.36 eV, where ε is 0.79 + 25i across c and −3.2 + 21i along c."]}, "run_times": {"this_property": ["r²SCAN single point with independent-particle optics (12 atoms, 392 k-points, 205 bands, k·p interpolation between the k-points): 4.3 min on 4 vCPUs (Intel Xeon)."]}}